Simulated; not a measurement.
{"formula": "Rb3Ce(BO3)2", "space_group": "P-3m1", "property": "refractive index and optical absorption", "method": {"name": "r²SCAN+U by independent particles, moved to HSE06's gap, without excitons, local fields, phonons or spin–orbit coupling", "program": "dft", "known_error": "We have no test on magnets, and in our tests on 54 other crystals with direct gaps over 1.2 eV, it missed the refractive index measured below the gap by 3% on average."}, "notes": ["Spin–orbit coupling, which is left out, splits a partly filled f shell, and may change the gap and this spectrum markedly.", "The onsets share the error of HSE06's gap. We have no test on such magnets, and in our tests on 44 magnetic insulators of 3d metals HSE06 missed the measured gap by 0.7 eV on average.", "The remaining notes are on the crystal's structure and ground state.", "In our tests on UO₂, CeO₂ and CeF₃, the gap in r²SCAN+U was about 1 to 3 eV too narrow (against the measured gaps in Chen and Kaltsoyannis, J. Phys. Chem. C 126, 11426, 2022; Lukens et al., Chemical Science, 2023; and Itoh et al., Journal of Luminescence, 2009).", "r²SCAN+U can choose the wrong magnetic order, or give one to a crystal that really has none."], "caution": "Some of these results are doubtful; see the notes after them.", "values": {"refractive_index_at_long_wavelengths": 1.64, "electronic_permittivity": 2.69, "refractive_index_at_589_nm": 1.66, "refractive_index_at_589_nm_by_polarisation": {"across c": 1.67, "along c": 1.63}, "birefringence_at_long_wavelengths": 0.042, "birefringence_at_589_nm": 0.044, "abbe_number": 52, "onset_of_direct_absorption_at_1_per_μm_eV": 4.92, "onset_above_band_gap_eV": 2.1, "onset_of_direct_absorption_at_10_per_μm_eV": 6.99, "direct_absorption_at_589_nm_per_μm": 0, "efficiency_of_an_ideal_solar_cell_0.5_μm_thick_by_direct_absorption_percent": 0.5}, "structure": {"cell": {"a": 5.745, "c": 7.158}, "sites": [["Rb", "1a", 0, 0, 0], ["Rb", "2d", "1/3", "2/3", 0.2497], ["Ce", "1b", 0, 0, 0.5], ["B", "2d", "1/3", "2/3", 0.7001], ["O", "6i", 0.1939, 0.8061, 0.6994]], "relaxed_in": "r²SCAN+U (U = 1 eV on Ce)", "starting_structure": "a calculated one from the Alexandria database"}, "ground_state": {"method": "r²SCAN+U", "program": "dft", "energy_above_hull_meV_per_atom": 0, "magnetic_order": "ferromagnetic", "kind_of_order_is_decided_in_this_method": false}, "notes_on_the_results": {"notes": ["Every transition is moved up by 1.53 eV, which makes the least direct gap 2.82 eV, as in HSE06. That is also its band gap.", "The transition across r²SCAN+U's least direct gap, at Γ, is forbidden or nearly so: its Kane energy 2|p|²/m is under 0.01 eV. No transition at that point up to 3.0 eV higher has a mean Kane energy of 1 eV.", "Direct absorption that is under 1 per μm, but can still matter in a thick piece, begins at the least direct gap of 2.82 eV.", "Some polarisation reaches 1 per μm at 4.81 eV, and at 4.96 eV all of them do, a spread of 0.16 eV. By axis, it is first reached at 4.96 eV across c and 4.81 eV along c.", "Up to 10 eV, the mean ε₂, smoothed by 0.1 eV, has peaks of 0.18 at 5.2 eV and 2.1 at 8.7 eV.", "Sunlight (AM1.5G) offers 2.9 mA/cm² above the band gap of 2.82 eV, of which a film 500 nm thick on a mirror, with no reflection at its front, absorbs 0.2. With only the radiative loss of a perfect absorber with that gap, a film's efficiency would be 0.5%. That is as uncertain as the absorption near the edge.", "The shift exceeds the gap that it corrects, so the strength of the absorption near the edge is uncertain. Where that absorption is strong, the index is uncertain too, even at long wavelengths. In a magnet one shift for all transitions is crude, and those within an ion's own shell, which colour many such crystals, are missing. r²SCAN+U misplaces the f levels of Ce, so the transitions from or to them are unreliable.", "The remaining notes are on the crystal's structure and ground state.", "The magnetic order is undecided, since the lowest states are too close to rank with confidence."]}, "run_times": {"this_property": ["HSE06 single point with band energies (12 atoms, 36 k-points, bands at 3 k-points, spin-polarised): 66 s on 16 vCPUs (Intel Xeon).", "r²SCAN+U single point with independent-particle optics, 2 runs (12 atoms, 288 k-points, spin-polarised): 32 s (1 k-point for the optics, 29 empty bands) and 1.9 min (54 empty bands, k·p interpolation between the k-points) on 16 vCPUs (Intel Xeon).", "Together these used 57 vCPU-minutes."]}}